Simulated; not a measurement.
{"material": "amorphous Hf₀.₇Ge₀.₃O₂ on monolayer MoSe₂", "family": "amorphous insulators on monolayer channels", "design": {"channel": "MoSe2", "host": "Hf", "guest": "Ge", "share": 0.3, "nitrogen": 0}, "what": "one periodic stack of amorphous Hf₀.₇Ge₀.₃O₂ and monolayer MoSe₂, with two interfaces", "formula": "Hf28Mo12Ge12H8O84Se24", "method": "A stack is periodic, with one perfect trigonal prismatic sheet of 12 formula units between the two faces of a film of the insulator. The film was melted and quenched alone by the learned potential PET-MAD, with every mass set to 25 u, and four hydrogens on each face, which extra anions balance (two H₂O in an oxide). Restraints kept it within 21 Å, the anions apart, and each hydrogen on an anion near its face. That potential, with D3's dispersion, laid the sheet on the film and set the stack's height. Then r²SCAN+rVV10 relaxed its atoms for up to about eight steps at Γ, and r²SCAN at one other k-point lined up the sheet and the film's middle by the potentials at their atoms. The insulator's edges are medians over 6 cells of the glass alone, which PET-MAD quenched and r²SCAN relaxed. They are from PBE0 with 1/ε∞ of exact exchange, in one snapshot of PET-MAD's zero-point and 300 K vibrations. The sheet is cut from the 2H crystal, as r²SCAN+rVV10 relaxes that. Its edges are the free sheet's in HSE06, each moved as spin–orbit coupling moves r²SCAN's. The code is our DFT code, but for the crystal, the spin–orbit shifts and the glass's ε∞, which are VASP's.", "check_against_measurements": {"summary": "This method failed its check, against 20 barriers for holes by photoemission on MoS₂ and WS₂ of one or more layers. A change of insulator was 1.31 eV off (root mean square), where 0.5 was allowed and predicting no change gives 1.28. The values were 1.0 eV off, and the worst, one each of TiO₂ and ZnO, 2.5 eV. Three changes of channel on silica were 0.95 eV off, against 0.57. Six conduction edges by internal photoemission were from 0.4 eV too low to 1.4 eV too high. These figures are from before hydrogen was tethered to the anions in the melt. The channel's gap, which the barrier for electrons subtracts, is unchecked, as are the density, the permittivity and the bonds.", "properties": {}}, "caveats": ["The barriers rest on the dipoles of the film's faces, which the potential and the assumed amount of hydrogen set, and the standard errors leave that out. The potential feels no long-range field, and nothing keeps a film unpolarised. So a stack's barriers are for the film's middle, between faces whose own can differ by 2 eV. An insulator that is grown on a sheet may meet it quite differently, and its screening of the sheet's gap isn't included.", "A stack has a gap if r²SCAN gives it over 0.3 eV at its one k-point. The others are averaged in, and the mean is unsound if they are the majority.", "By our own rule, a cell is partly crystallised if its cations' strongest Bragg peak is over half a perfect crystal's. Glassy ones have 0.15 to 0.4 of it, and some lie between.", "The hybrid's gaps of these glasses can miss those of real films by about 2 eV either way. Silica's is 9.9 eV against a measured 8.9 (Afanas'ev and Stesmans, 2000).", "The quick quench leaves defects in some films, such as molecules of water, or silicon with under four anions."], "this_stack": {"electron_barrier_ev": 1.679, "hole_barrier_ev": 2.578, "r2scan_gap_at_one_k_point_ev": 1.998}, "mean_of_all_stacks": {"electron_barrier_ev": 1.415, "hole_barrier_ev": 2.844, "percent_with_a_gap": 100.0}, "partly_crystallised": false, "strongest_bragg_peak_of_the_cations": 0.211, "closest_pair_across_without_hydrogen": {"atoms": "Se–O", "angstrom": 3.05}, "hydrogens_on_no_anion": 0, "oxygens_with_two_or_more_hydrogens": 0, "quench_ps": 14.7, "structure_from_learned_potential": {"lattice_angstrom": [[11.46, 0.0, 0.0], [-5.73, 9.924, 0.0], [0.0, 0.0, 25.537]], "sites_fractional": [["Mo", 0.1797, 0.6684, 0.058], ["Se", 0.8465, 0.3337, 0.996], ["Se", 0.8461, 0.336, 0.1239], ["Mo", 0.3449, 0.0008, 0.0592], ["Se", 0.0125, 0.6679, 0.993], ["Se", 0.0129, 0.6704, 0.1221], ["Mo", 0.1796, 0.1684, 0.0587], ["Se", 0.8454, 0.8362, 0.9928], ["Se", 0.8455, 0.8348, 0.1226], ["Mo", 0.3469, 0.5012, 0.0581], ["Se", 0.0134, 0.169, 0.994], ["Se", 0.0126, 0.1672, 0.1239], ["Mo", 0.5113, 0.8346, 0.0586], ["Se", 0.1793, 0.5003, 0.9939], ["Se", 0.1819, 0.5028, 0.1229], ["Mo", 0.5112, 0.3345, 0.059], ["Se", 0.1803, 0.0025, 0.9935], ["Se", 0.1769, 0.0004, 0.123], ["Mo", 0.6789, 0.6689, 0.0577], ["Se", 0.3458, 0.3341, 0.9934], ["Se", 0.3452, 0.335, 0.1236], ["Mo", 0.846, 0.002, 0.0585], ["Se", 0.5121, 0.6689, 0.9931], ["Se", 0.5131, 0.6685, 0.1229], ["Mo", 0.6773, 0.1674, 0.0598], ["Se", 0.3455, 0.8355, 0.9934], ["Se", 0.3446, 0.8335, 0.1237], ["Mo", 0.8456, 0.5024, 0.0586], ["Se", 0.5103, 0.1672, 0.9953], ["Se", 0.5107, 0.1679, 0.1245], ["Mo", 0.0119, 0.8356, 0.0575], ["Se", 0.6785, 0.5005, 0.9935], ["Se", 0.6785, 0.5031, 0.1228], ["Mo", 0.0142, 0.3347, 0.0595], ["Se", 0.6783, 0.0016, 0.9946], ["Se", 0.6784, 0.0006, 0.1237], ["Hf", 0.269, 0.1087, 0.4242], ["O", 0.4165, 0.386, 0.7151], ["O", 0.5066, 0.0213, 0.5328], ["Hf", 0.0808, 0.3028, 0.608], ["O", 0.5079, 0.3505, 0.2621], ["O", 0.2516, 0.0814, 0.2559], ["O", 0.4753, 0.4622, 0.6204], ["O", 0.5661, 0.1393, 0.3108], ["Hf", 0.0255, 0.6148, 0.8332], ["Hf", 0.087, 0.0082, 0.525], ["O", 0.2633, 0.9248, 0.7631], ["Hf", 0.6908, 0.4892, 0.7543], ["O", 0.9556, 0.9934, 0.2893], ["O", 0.7607, 0.0172, 0.7671], ["O", 0.7498, 0.7664, 0.3386], ["Hf", 0.1247, 0.9621, 0.7948], ["O", 0.0588, 0.7995, 0.8388], ["Hf", 0.1052, 0.9563, 0.2987], ["O", 0.0102, 0.1272, 0.647], ["O", 0.6498, 0.6391, 0.7749], ["O", 0.1116, 0.8778, 0.4834], ["Ge", 0.6101, 0.0369, 0.3454], ["Hf", 0.36, 0.5021, 0.6737], ["Hf", 0.5008, 0.3109, 0.6581], ["O", 0.4376, 0.7363, 0.8017], ["O", 0.0723, 0.9774, 0.7195], ["O", 0.4797, 0.7577, 0.507], ["Hf", 0.2568, 0.5528, 0.8333], ["O", 0.0856, 0.0971, 0.4533], ["Hf", 0.454, 0.9017, 0.4608], ["Ge", 0.566, 0.6918, 0.8164], ["Hf", 0.2959, 0.5939, 0.5233], ["Ge", 0.8136, 0.9384, 0.3277], ["O", 0.0112, 0.4031, 0.818], ["O", 0.8726, 0.0116, 0.3895], ["O", 0.7747, 0.0358, 0.6706], ["O", 0.2351, 0.6761, 0.5757], ["O", 0.2928, 0.7122, 0.6862], ["Hf", 0.551, 0.2975, 0.3282], ["O", 0.0331, 0.7694, 0.2749], ["O", 0.5085, 0.0023, 0.7343], ["Ge", 0.806, 0.9822, 0.8289], ["O", 0.8269, 0.516, 0.234], ["O", 0.2757, 0.157, 0.8002], ["O", 0.4317, 0.0481, 0.8411], ["O", 0.174, 0.6364, 0.78], ["O", 0.8705, 0.4605, 0.8812], ["O", 0.5243, 0.5283, 0.3896], ["O", 0.2478, 0.9036, 0.6303], ["O", 0.8857, 0.946, 0.5282], ["O", 0.7203, 0.454, 0.3646], ["Ge", 0.8938, 0.5102, 0.3763], ["Hf", 0.6822, 0.8197, 0.5162], ["Ge", 0.6721, 0.6842, 0.6572], ["Hf", 0.4656, 0.1417, 0.7734], ["O", 0.7351, 0.1594, 0.3881], ["O", 0.7155, 0.7163, 0.4623], ["O", 0.1623, 0.9722, 0.3711], ["O", 0.2744, 0.2197, 0.6245], ["O", 0.9432, 0.3205, 0.5732], ["O", 0.2999, 0.15, 0.5133], ["Ge", 0.4338, 0.4319, 0.4422], ["O", 0.1343, 0.2267, 0.54], ["O", 0.9809, 0.5182, 0.3199], ["O", 0.6258, 0.306, 0.7129], ["O", 0.6675, 0.1989, 0.9005], ["O", 0.7193, 0.9909, 0.5683], ["Hf", 0.1949, 0.0316, 0.657], ["Hf", 0.3593, 0.3342, 0.5602], ["Hf", 0.7022, 0.1442, 0.7074], ["O", 0.4883, 0.9079, 0.3836], ["O", 0.5141, 0.348, 0.4656], ["O", 0.213, 0.3518, 0.8513], ["Hf", 0.812, 0.2697, 0.8455], ["Ge", 0.5916, 0.0187, 0.5916], ["Hf", 0.3571, 0.3581, 0.7941], ["O", 0.2624, 0.3129, 0.428], ["O", 0.4407, 0.5402, 0.8458], ["O", 0.4088, 0.4931, 0.5024], ["O", 0.8827, 0.3084, 0.7098], ["O", 0.4804, 0.864, 0.6188], ["Ge", 0.114, 0.2636, 0.4714], ["O", 0.6697, 0.9602, 0.4641], ["O", 0.1517, 0.426, 0.6695], ["O", 0.0435, 0.9525, 0.6], ["O", 0.6812, 0.2087, 0.7894], ["O", 0.4125, 0.0563, 0.4478], ["O", 0.7197, 0.2835, 0.4976], ["O", 0.0503, 0.215, 0.7514], ["O", 0.1105, 0.592, 0.2251], ["O", 0.139, 0.4318, 0.4869], ["Ge", 0.9889, 0.6057, 0.2618], ["O", 0.923, 0.6684, 0.4036], ["O", 0.6814, 0.828, 0.8557], ["O", 0.2807, 0.4754, 0.7574], ["O", 0.627, 0.1502, 0.6337], ["O", 0.3926, 0.2294, 0.369], ["O", 0.8199, 0.838, 0.6769], ["Hf", 0.0695, 0.696, 0.4637], ["Hf", 0.9149, 0.3813, 0.5041], ["O", 0.1734, 0.6175, 0.8816], ["O", 0.8676, 0.5463, 0.7813], ["Hf", 0.725, 0.6461, 0.3953], ["O", 0.5315, 0.3518, 0.8007], ["O", 0.6916, 0.547, 0.6769], ["Hf", 0.352, 0.8163, 0.752], ["O", 0.9425, 0.9674, 0.8034], ["O", 0.5095, 0.2826, 0.577], ["Ge", 0.8044, 0.0858, 0.4288], ["O", 0.262, 0.7311, 0.465], ["O", 0.8535, 0.1235, 0.8672], ["O", 0.5252, 0.6773, 0.6813], ["O", 0.3747, 0.1377, 0.6966], ["O", 0.2746, 0.4604, 0.5858], ["O", 0.9682, 0.475, 0.4272], ["O", 0.9785, 0.5756, 0.52], ["O", 0.6916, 0.9754, 0.3041], ["Hf", 0.8541, 0.9572, 0.6113], ["Hf", 0.0587, 0.3866, 0.7413], ["Hf", 0.9206, 0.0355, 0.7234], ["O", 0.6968, 0.7471, 0.5901], ["Hf", 0.5232, 0.2035, 0.5081], ["O", 0.9348, 0.2178, 0.4642], ["Ge", 0.3065, 0.7916, 0.6261], ["H", 0.3281, 0.1686, 0.2483], ["H", 0.1511, 0.5521, 0.2462], ["H", 0.5681, 0.4, 0.2339], ["H", 0.8262, 0.4554, 0.2073], ["H", 0.1197, 0.2822, 0.8483], ["H", 0.8054, 0.4665, 0.9032], ["H", 0.6642, 0.1301, 0.9232], ["H", 0.5056, 0.0908, 0.8661]]}, "structure_after_r2scan": {"lattice_angstrom": [[11.46, 0.0, 0.0], [-5.73, 9.924, 0.0], [0.0, 0.0, 25.537]], "sites_fractional": [["Mo", 0.1585, 0.6317, 0.0551], ["Se", 0.8258, 0.2979, 0.9917], ["Se", 0.8249, 0.2999, 0.1211], ["Mo", 0.3229, 0.9637, 0.0568], ["Se", 0.9922, 0.6332, 0.9902], ["Se", 0.992, 0.6337, 0.1192], ["Mo", 0.1579, 0.1316, 0.0562], ["Se", 0.8245, 0.7997, 0.9896], ["Se", 0.8237, 0.798, 0.1205], ["Mo", 0.3245, 0.4646, 0.0553], ["Se", 0.9923, 0.1321, 0.991], ["Se", 0.9909, 0.1309, 0.1213], ["Mo", 0.4902, 0.7987, 0.0556], ["Se", 0.1572, 0.4637, 0.9904], ["Se", 0.1595, 0.4659, 0.1205], ["Mo", 0.49, 0.2979, 0.0558], ["Se", 0.1586, 0.9659, 0.9907], ["Se", 0.1555, 0.9637, 0.1213], ["Mo", 0.6579, 0.6327, 0.0547], ["Se", 0.3238, 0.2974, 0.9904], ["Se", 0.3244, 0.2987, 0.1211], ["Mo", 0.8245, 0.9652, 0.0556], ["Se", 0.4901, 0.6324, 0.99], ["Se", 0.4915, 0.632, 0.1201], ["Mo", 0.657, 0.132, 0.0563], ["Se", 0.3242, 0.7994, 0.9903], ["Se", 0.3235, 0.7967, 0.1213], ["Mo", 0.8248, 0.4658, 0.0552], ["Se", 0.4876, 0.1297, 0.9921], ["Se", 0.49, 0.1318, 0.1216], ["Mo", 0.9904, 0.7994, 0.055], ["Se", 0.6572, 0.4643, 0.99], ["Se", 0.6568, 0.4658, 0.1198], ["Mo", 0.9922, 0.2983, 0.0564], ["Se", 0.6576, 0.9656, 0.991], ["Se", 0.6573, 0.9648, 0.1209], ["Hf", 0.2645, 0.1066, 0.4261], ["O", 0.4232, 0.4019, 0.7184], ["O", 0.5254, 0.0398, 0.5317], ["Hf", 0.078, 0.3278, 0.6109], ["O", 0.5159, 0.3696, 0.2712], ["O", 0.2498, 0.0686, 0.2554], ["O", 0.4646, 0.4738, 0.6251], ["O", 0.5726, 0.1622, 0.3189], ["Hf", 0.0291, 0.6179, 0.8341], ["Hf", 0.1006, 0.0204, 0.5316], ["O", 0.2364, 0.919, 0.7412], ["Hf", 0.7034, 0.5059, 0.7538], ["O", 0.9602, 0.9953, 0.2917], ["O", 0.7798, 0.0417, 0.7708], ["O", 0.748, 0.7815, 0.3438], ["Hf", 0.1353, 0.9727, 0.793], ["O", 0.0767, 0.809, 0.8355], ["Hf", 0.1061, 0.9529, 0.3014], ["O", 0.0143, 0.1522, 0.6472], ["O", 0.6683, 0.6587, 0.7751], ["O", 0.1278, 0.8955, 0.4864], ["Ge", 0.6191, 0.0566, 0.3488], ["Hf", 0.3699, 0.5287, 0.6815], ["Hf", 0.5102, 0.334, 0.6574], ["O", 0.4504, 0.7543, 0.8031], ["O", 0.082, 0.008, 0.7204], ["O", 0.4893, 0.7648, 0.5082], ["Hf", 0.2764, 0.5747, 0.8349], ["O", 0.0886, 0.1022, 0.4592], ["Hf", 0.4627, 0.9115, 0.4624], ["Ge", 0.5802, 0.7093, 0.8153], ["Hf", 0.3038, 0.603, 0.5233], ["Ge", 0.8209, 0.9536, 0.3301], ["O", 0.9997, 0.4075, 0.8169], ["O", 0.8887, 0.0352, 0.39], ["O", 0.7774, 0.0378, 0.6723], ["O", 0.25, 0.6857, 0.5781], ["O", 0.3212, 0.731, 0.6898], ["Hf", 0.5422, 0.3103, 0.3385], ["O", 0.0309, 0.7676, 0.2761], ["O", 0.5136, 0.0159, 0.7295], ["Ge", 0.8228, 0.9986, 0.8316], ["O", 0.815, 0.5242, 0.234], ["O", 0.2951, 0.1658, 0.8013], ["O", 0.4091, 0.004, 0.8217], ["O", 0.1815, 0.6443, 0.7816], ["O", 0.858, 0.46, 0.8794], ["O", 0.5261, 0.5298, 0.3898], ["O", 0.2758, 0.9186, 0.6268], ["O", 0.8981, 0.9443, 0.5331], ["O", 0.7224, 0.466, 0.3706], ["Ge", 0.8962, 0.5208, 0.3776], ["Hf", 0.6922, 0.8283, 0.5192], ["Ge", 0.6852, 0.7049, 0.6613], ["Hf", 0.486, 0.1702, 0.7706], ["O", 0.7411, 0.1731, 0.394], ["O", 0.7202, 0.7198, 0.4657], ["O", 0.1562, 0.9615, 0.3751], ["O", 0.2944, 0.2146, 0.6272], ["O", 0.9454, 0.3481, 0.574], ["O", 0.3107, 0.1691, 0.5158], ["Ge", 0.4339, 0.4302, 0.4421], ["O", 0.1314, 0.2327, 0.5456], ["O", 0.9685, 0.5151, 0.3192], ["O", 0.6391, 0.3256, 0.7115], ["O", 0.6328, 0.168, 0.888], ["O", 0.7415, 0.0097, 0.5677], ["Hf", 0.2171, 0.0297, 0.6649], ["Hf", 0.353, 0.3411, 0.5653], ["Hf", 0.7106, 0.1522, 0.7051], ["O", 0.4982, 0.9224, 0.3857], ["O", 0.5122, 0.3336, 0.4511], ["O", 0.2255, 0.3708, 0.8532], ["Hf", 0.8061, 0.2692, 0.8471], ["Ge", 0.6095, 0.0321, 0.5898], ["Hf", 0.364, 0.3683, 0.7958], ["O", 0.2607, 0.3169, 0.4304], ["O", 0.4572, 0.5554, 0.8443], ["O", 0.4188, 0.4932, 0.5034], ["O", 0.9, 0.3073, 0.705], ["O", 0.5017, 0.8737, 0.6155], ["Ge", 0.1168, 0.2702, 0.4754], ["O", 0.6801, 0.9653, 0.4652], ["O", 0.1639, 0.452, 0.6715], ["O", 0.0623, 0.9722, 0.6077], ["O", 0.6896, 0.2219, 0.7862], ["O", 0.411, 0.0589, 0.4507], ["O", 0.7261, 0.3071, 0.4973], ["O", 0.0769, 0.2427, 0.7553], ["O", 0.0928, 0.5803, 0.2232], ["O", 0.1449, 0.4406, 0.4875], ["Ge", 0.9779, 0.6025, 0.261], ["O", 0.929, 0.682, 0.4034], ["O", 0.6951, 0.8425, 0.8558], ["O", 0.29, 0.4923, 0.7605], ["O", 0.6402, 0.1624, 0.632], ["O", 0.363, 0.2166, 0.3646], ["O", 0.8376, 0.8515, 0.6796], ["Hf", 0.0815, 0.7153, 0.4621], ["Hf", 0.9212, 0.3999, 0.5031], ["O", 0.1749, 0.6199, 0.8826], ["O", 0.8814, 0.5622, 0.7777], ["Hf", 0.7278, 0.6553, 0.3975], ["O", 0.5442, 0.3675, 0.801], ["O", 0.6925, 0.5576, 0.6761], ["Hf", 0.3591, 0.843, 0.7561], ["O", 0.961, 0.988, 0.8058], ["O", 0.5259, 0.3158, 0.5747], ["Ge", 0.8127, 0.097, 0.4314], ["O", 0.271, 0.7416, 0.4661], ["O", 0.8636, 0.1367, 0.8711], ["O", 0.5417, 0.6979, 0.6878], ["O", 0.3964, 0.1601, 0.7007], ["O", 0.2699, 0.4666, 0.5835], ["O", 0.9798, 0.4902, 0.4265], ["O", 0.9907, 0.5964, 0.5181], ["O", 0.7036, 0.9985, 0.3072], ["Hf", 0.8707, 0.9705, 0.6145], ["Hf", 0.0679, 0.4066, 0.7436], ["Hf", 0.9411, 0.069, 0.7251], ["O", 0.7009, 0.7593, 0.594], ["Hf", 0.5278, 0.2178, 0.5088], ["O", 0.9383, 0.2269, 0.469], ["Ge", 0.3299, 0.8025, 0.6278], ["H", 0.3223, 0.1577, 0.2479], ["H", 0.1254, 0.5299, 0.2424], ["H", 0.5771, 0.4188, 0.2431], ["H", 0.8071, 0.4621, 0.2065], ["H", 0.1315, 0.3016, 0.8531], ["H", 0.7967, 0.4703, 0.9023], ["H", 0.6293, 0.1149, 0.9177], ["H", 0.4713, 0.0335, 0.8519]]}, "definitions": "The barrier for holes is the channel's valence edge less the insulator's, and that for electrons is the insulator's conduction edge less the channel's. By our own rule, the glass's valence edge passes over one filled level for every 20 anions, which in oxides usually puts it 0.2 to 0.7 eV under the highest, and with nitrogen can put it further. Its conduction edge passes over up to as many empty levels that are spread over fewer than ten atoms.", "run_times": ["r²SCAN and HSE06 on the channel in our DFT code, 2 runs (3 to 12 atoms): 10 to 58 s each on 16 vCPUs (AMD EPYC).", "melt, quench and vibrations of the glass with PET-MAD, 6 runs (102 atoms): 838 to 933 s each on 4 vCPUs (Intel Xeon).", "r²SCAN relaxation of the glass in our DFT code, 6 runs (102 atoms): 213 to 309 s each on 16 vCPUs (AMD EPYC).", "levels of the glass in our DFT code, once with HSE06 and twice with dielectric-dependent PBE0, 6 runs (102 atoms): 456 to 827 s each on 16 vCPUs (AMD EPYC, Intel Xeon).", "melt and quench of the film with PET-MAD, 16 runs (132 atoms): 987 to 2,175 s each on 4 vCPUs (AMD EPYC, Intel Xeon).", "relaxation of the sheet on the film with PET-MAD and D3, 16 runs (168 atoms): 378 to 940 s each on 4 vCPUs (AMD EPYC, Intel Xeon).", "r²SCAN+rVV10 relaxation of the stack in our DFT code, 16 runs (168 atoms): 111 to 201 s each on 16 vCPUs (AMD EPYC)."]}